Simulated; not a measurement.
{"formula": "ZrNi12Al3", "space_group": "P4/mmm", "property": "orbital make-up of the electronic states", "method": {"name": "r²SCAN, with Löwdin's projections of the states", "program": "our DFT code", "known_error": "In our tests on 61 crystals, our DFT code and VASP agreed within 0.05 eV on a centre and 1 point on a share nine times in ten, but another choice of orbitals often changes a share by 10 to 60% of itself, and typically moves a centre by 0.1 eV, or by 0.3 for an early metal's d and 0.7 for a metal's p."}, "notes": ["Our DFT code projects the states on free atoms' orbitals, made orthogonal by Löwdin's method, and our own script averages over energy, so counts and shares are approximate.", "A shell's centre is the mean energy of the middle 80% of its filled states, over all its element's atoms, and its marks are the means around their 10% and 90% points. Its count includes its share of the bonds, so a formally empty shell has one too.", "Energies are from the Fermi level, and states are counted down to −12 eV, or −17 for Zr 4d and Al 3p. A shell may have gaps between its marks, so its centre is a mean and needn't be a level. Weight in a distant band can pull a mark far out, and the centre too.", "Densities of states are of both spins, and are converged to about 5%, except beside narrow peaks and in dips. Those at the Fermi level are averaged over about 0.1 eV, so beside a steep edge they take in its tail.", "The rest of the states lies in shells that aren't named, such as most elements' outer s, or in no orbital, as between the atoms. Most metals' empty p shells aren't projected on, so their neighbours' counts and shares take in part of that weight."], "caution": "The crystal's structure or ground state is in some doubt; see the notes after the results.", "values": {"filled_shells": {"Zr 4d": {"electrons_per_atom": 3.3, "centre_eV": -3.18, "lower_mark_eV": -4.9, "upper_mark_eV": -1.1}, "Ni 3d": {"electrons_per_atom": 8.9, "centre_eV": -2.04, "lower_mark_eV": -3.8, "upper_mark_eV": -0.7}, "Al 3p": {"electrons_per_atom": 2.4, "centre_eV": -4.32, "lower_mark_eV": -7.2, "upper_mark_eV": -1.7}}, "states_at_the_fermi_level_per_eV_per_atom": 0.57, "mean_states_per_eV_per_atom_in_ranges_from_the_fermi_level": {"−1.5 to 0 eV": 1.8, "−0.3 to 0 eV": 0.51, "0 to 0.3 eV": 0.52, "0 to 1.5 eV": 0.44}, "shares_at_the_fermi_level_percent": {"Ni 3d": 85, "Al 3p": 4, "Zr 4d": 2, "the rest": 9}, "states_at_the_fermi_level_per_eV_per_atom_of_its_element": {"Zr 4d": 0.19, "Ni 3d": 0.65, "Al 3p": 0.13}}, "structure": {"cell": {"a": 3.599, "c": 14.107}, "sites": [["Zr", "1a", 0, 0, 0], ["Ni", "1c", 0.5, 0.5, 0], ["Ni", "1d", 0.5, 0.5, 0.5], ["Ni", "2h", 0.5, 0.5, 0.2565], ["Ni", "4i", 0, 0.5, 0.1359], ["Ni", "4i", 0, 0.5, 0.3779], ["Al", "1b", 0, 0, 0.5], ["Al", "2g", 0, 0, 0.2573]], "relaxed_in": "r²SCAN", "starting_structure": "a calculated one, made by putting other elements into a structure from the Materials Project or the Crystallography Open Database and relaxing it with the learned potential PET-OMat"}, "ground_state": {"method": "r²SCAN", "program": "our DFT code", "energy_above_hull_meV_per_atom": 10, "magnetic_order": "ferromagnetic", "kind_of_order_is_decided_in_this_method": false}, "notes_on_the_results": {"notes": ["Within 1.5 eV of the Fermi level the density of states, per eV and atom and averaged over about 0.1 eV, is highest (2.93) at −1.35 eV. Within 1.5 eV of the Fermi level it is lowest (0.24) at +0.50 eV.", "The remaining notes are on the crystal's structure and ground state.", "The magnetic order is undecided, since the lowest states are too close to rank with confidence. DFT often gives a metal weak moments that the real one lacks, so this one's may not be real."]}, "run_times": {"this_property": ["Our DFT code, r²SCAN single point with density of states (16 atoms, 300 k-points, 1,620-point k-mesh for the density of states, spin-polarised): 67 s on 16 vCPUs (AMD EPYC)."]}}